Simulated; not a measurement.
{"formula": "PbSe", "space_group": "Fm-3m", "property": "a dopant's or impurity's charge states, levels and formation energy", "of": {"defect": "interstitial Ar"}, "series": ["Guests between the atoms in PbSe (Fm-3m)", "Ar between the atoms in different crystals"], "results": {"r²SCAN+rVV10": {"method": {"name": "r²SCAN+rVV10 supercell at one k-point, searched from several starting structures in PBEsol, corrected for its size, and set against HSE06's band edges, with the energies of the states that are stable or nearly so from a larger supercell of 128 atoms at four k-points", "program": "VASP 6.6.1 for the supercells and the alignment of the band edges, and our DFT code for the host's permittivities, gap in HSE06 and competing phases, with our own scripts for the search, the relaxations and the size correction", "known_error": "As it's run here, against 10 measured levels of interstitials (all in Si or Ge), this method was 0.08 eV off on average, or 7% of the gap (18% at worst), where guessing mid-gap is 27% off. Any that it didn't find in the gap (2) count as at its edge. That passed our mark. For impurities of all sorts it missed our pass mark in Ge, since it lacked over a fifth of the levels and it often mistook the change from one guest to another: 29 levels were 24% of the gap off on average, and mostly too high. The tests of the method as it's run here weren't blind: the calculation, and our rules for which values count, were refined after results on those cases had been seen, though nothing was fitted to them. Formation energies were checked only for 8 interstitial 3d metals in Si, and were 0.43 eV (16%) from measured ones on average, and mostly too low.", "formation_energies": "They are VASP's, all lowered by 0.08 eV, which is our DFT code's difference from it on single points at a charge of 0, each with its own elements. That is because VASP's PAW files here are lighter."}, "values": {"host_band_gap_in_HSE06_eV": 0.72, "stable_charges": [0], "transition_levels": [], "formation_energy_with_fermi_level_at_valence_band_top_eV": {"0": 3.0}, "formation_energy_with_fermi_level_in_mid_gap_eV": 3.0, "growth_for_these_energies": {"favours_the_defect": "most", "chemical_potentials_from_elements_at_0_K_eV": {"Ar": 0.0}, "in_equilibrium_with": ["elemental Ar"]}}, "bader_charges": {"method": "Bader's partition of r²SCAN+rVV10's density in our DFT code, on VASP's structures and spins, in units of e. They are usually much smaller than formal charges.", "by_the_cell's_charge": {"0": {"guest": -0.11, "nearest_neighbours": [{"element": "Pb", "count": 4, "mean_charge": 0.94, "in_the_perfect_crystal": 0.96}, {"element": "Se", "count": 4, "mean_charge": -0.93, "in_the_perfect_crystal": -0.96}]}}}, "second_code": {"method": "Our DFT code repeated the stable states in r²SCAN+rVV10 as single points on VASP's structures and spins, with its own PAW files and its own energies of the elements. It then searched each for a lower electronic state, with the spin free and the atoms held. The structures, the band edges, any change in a larger supercell and any hydrogen-like estimate are taken from the first calculation, so those aren't checked.", "formation_energy_from_the_elements_in_mid_gap": {"VASP_eV": 3.08, "dft_eV": 3.0, "difference_as_percent": -2.5}, "search_by_charge": {"0": "It found no state more than 0.05 eV lower."}}}, "HSE06": {"method": {"name": "HSE06 supercell at one k-point, with the atoms relaxed from where r²SCAN+rVV10 left them after a search in PBEsol, and corrected for its size, with r²SCAN+rVV10's changes of energy in a larger supercell of 128 atoms at four k-points", "program": "Our DFT code, after the semilocal runs in VASP 6.6.1, with our own scripts for the search, the relaxations and the size correction", "known_error": "As it's run here, against 9 measured levels of interstitials (all in Si or Ge), this method was 0.13 eV off on average, or 12% of the gap (28% at worst), where guessing mid-gap is 26% off. Any that it didn't find in the gap (2) count as at its edge. That missed our pass mark, since it lacked over a fifth of the levels. It gave no value for 1 more. For impurities of all sorts it missed our pass mark in Ge, since it lacked over a fifth of the levels and it often mistook the change from one guest to another: 30 levels were 24% of the gap off on average, and mostly too high. The tests of the method as it's run here weren't blind: the calculation, and our rules for which values count, were refined after results on those cases had been seen, though nothing was fitted to them."}, "values": {"host_band_gap_eV": 0.72, "stable_charges": [0], "transition_levels": []}}, "DD-RSH-CAM": {"method": {"name": "DD-RSH-CAM supercell at one k-point, with the atoms relaxed from where r²SCAN+rVV10 left them after a search in PBEsol, and corrected for its size, with r²SCAN+rVV10's changes of energy in a larger supercell of 128 atoms at four k-points", "program": "Our DFT code, after the semilocal runs in VASP 6.6.1, with our own scripts for the search, the relaxations and the size correction", "known_error": "As it's run here, against 9 measured levels of interstitials (all in Si or Ge), this method was 0.23 eV off on average, or 20% of the gap (54% at worst), and mostly too high, where guessing mid-gap is 26% off. Any that it didn't find in the gap (2) count as at its edge. That missed our pass mark, since it lacked over a fifth of the levels. It gave no value for 1 more. For impurities of all sorts it missed our pass mark in Ge, since it lacked over a fifth of the levels and it often mistook the change from one guest to another: 30 levels were 23% of the gap off on average, and mostly too high. The tests of the method as it's run here weren't blind: the calculation, and our rules for which values count, were refined after results on those cases had been seen, though nothing was fitted to them."}, "values": {"host_band_gap_eV": 0.54, "stable_charges": [0], "transition_levels": []}}}, "agreement": "The functionals r²SCAN+rVV10, HSE06 and DD-RSH-CAM agree that this defect stays neutral, with no donor or acceptor level. These results aren't independent: the hybrids start from r²SCAN+rVV10's structures and spins, or from each other's, and try no other charge, and r²SCAN+rVV10 takes HSE06's band edges.", "formation_energy_from_the_elements_in_mid_gap": {"about": "The guest comes from its element at 0 K, and any atom that it replaces returns to its own, so no compound limits their chemical potentials. The Fermi level is in the middle of HSE06's gap, and each method has its own lowest charge there. The elements have r²SCAN's structures and magnetic orders in each method, but for weak moments and moves worth under 0.05 eV, and any change that r²SCAN found in a larger supercell is added in each. Unless it's noted otherwise, the r²SCAN and rev-vdW-DF2 values are VASP's, shifted by our DFT code's difference from it on single points in r²SCAN. The HSE06 value comes from the same code and supercells as its levels, with no dispersion forces. The rev-vdW-DF2 value comes from single points in VASP on r²SCAN's structures and spins, at each charge within 0.5 eV of the lowest in r²SCAN. HSE06's and rev-vdW-DF2's formation energies haven't been checked against measurements.", "r²SCAN+rVV10": {"program": "VASP, shifted towards our DFT code", "charge": 0, "energy_eV": 3.0}, "HSE06": {"program": "our DFT code", "charge": 0, "energy_eV": 3.33, "by_charge_with_fermi_level_at_valence_band_top_eV": {"0": 3.33}}, "rev-vdW-DF2": {"program": "VASP, shifted towards our DFT code", "charge": 0, "energy_eV": 3.15}, "agreement": {"on_the_sign": "they agree", "spread_eV": 0.33, "spread_as_percent_of_the_mean_size": 10}}, "explaining_quantities": {"about": "These are for the first supercell, and the charges that came out stable, except those whose energy is only an estimate. Each functional relaxes from the last one's structure, and stops once it's predicted to gain under 8 meV more (16 in r²SCAN, after its first step), so distances may be a few hundredths of an Å off its own minimum, or still the last one's. One k-point can split bonds that should be equal, by as much as 6% for a soft centre in a narrow gap, and so a splitting of that size doesn't show a real distortion. A guest's move off its site may be false too. Orbitals are Kohn–Sham ones at the supercell's one k-point, which misses the band edges, and count from that functional's own valence-band top with no correction for the cell's charge, so they aren't transition levels. The nearest atoms needn't all be bonded.", "host_band_edges_on_r²SCAN+rVV10's_structure_with_the_mean_potentials_aligned": {"r²SCAN+rVV10": {"valence_band_top_eV": 0.0, "conduction_band_bottom_eV": 0.57}, "HSE06": {"valence_band_top_eV": -0.12, "conduction_band_bottom_eV": 0.6}}, "host_static_permittivity_in_r²SCAN_principal_values": [215.4, 215.4, 215.4], "r²SCAN+rVV10": {"moments_and_shares": "within VASP's atomic spheres", "by_charge": {"0": {"nearest_atoms_Å": {"Pb": [2.98, 2.98, 2.99, 2.99], "Se": [3.0, 3.0, 3.02, 3.02]}, "largest_move_of_a_host_atom_Å": 0.36, "the_cell's_moment_μB": 0, "highest_filled_orbital": {"eV": -0.32, "percent_on_the_guest": 0}, "lowest_empty_orbital": {"eV": 0.95, "percent_on_the_guest": 0}}}}, "HSE06": {"moments_and_shares": "Hirshfeld's and Voronoi's, in our DFT code", "by_charge": {"0": {"nearest_atoms_Å": {"Pb": [3.01, 3.01, 3.01, 3.02], "Se": [3.01, 3.01, 3.03, 3.03]}, "largest_move_of_a_host_atom_Å": 0.37, "the_cell's_moment_μB": 0, "highest_filled_orbital": {"eV": -0.37, "percent_on_the_guest": 0}, "lowest_empty_orbital": {"eV": 1.13, "percent_on_the_guest": 0}}}}, "DD-RSH-CAM": {"moments_and_shares": "Hirshfeld's and Voronoi's, in our DFT code", "by_charge": {"0": {"nearest_atoms_Å": {"Pb": [3.0, 3.0, 3.0, 3.0], "Se": [3.0, 3.0, 3.02, 3.02]}, "largest_move_of_a_host_atom_Å": 0.35, "the_cell's_moment_μB": 0, "highest_filled_orbital": {"eV": -0.4, "percent_on_the_guest": 0}, "lowest_empty_orbital": {"eV": 0.95, "percent_on_the_guest": 0}}}}}, "structure": {"host": {"relaxed_in": "r²SCAN+rVV10", "relaxed_by": "our DFT code", "cell": {"a": 6.141}, "sites": [["Pb", "4a", 0, 0, 0], ["Se", "4b", 0.5, 0.5, 0.5]], "starting_structure": "a measured one from the Crystallography Open Database"}, "defect_in_r²SCAN+rVV10": {"supercell_vectors_Å": [[9.211, 0.0, -9.211], [0.0, 9.211, -9.211], [9.211, 9.211, 0.0]], "the_16_nearest_atoms_from_the_guest_by_charge_Å": {"0": [["Pb", -1.75, -1.67, 1.75], ["Pb", 1.75, -1.67, -1.75], ["Pb", -1.74, 1.69, -1.75], ["Pb", 1.75, 1.7, 1.74], ["Se", 1.74, -1.73, 1.73], ["Se", -1.74, -1.73, -1.74], ["Se", -1.74, 1.76, 1.73], ["Se", 1.74, 1.76, -1.73], ["Se", -1.56, -4.56, 1.55], ["Se", 1.56, -4.56, -1.56], ["Se", 1.55, 4.59, 1.54], ["Se", -1.55, 4.59, -1.55], ["Pb", 1.56, -4.59, 1.56], ["Pb", -1.56, -4.59, -1.56], ["Pb", 1.56, -1.55, 4.59], ["Pb", 4.6, -1.55, 1.56]]}}}, "notes": {"on all the methods": ["Charges from +2 to −2 were calculated, in a supercell of 54 atoms whose images lie 13.0 Å apart. There, at one mean-value k-point, away from Γ, VASP relaxed 30 defect structures with PBEsol, and then, with r²SCAN+rVV10, the best at each charge that the defect held. A relaxation stops, often at its first step in the second functional, once it is predicted to gain under 4 meV more in the first or 8 meV in the second (16 after its first step), and that gain is counted. One that runs out of steps may have up to 50 meV left. The size correction (after Kumagai and Oba) uses a static permittivity of over 200. Of the structures in PBEsol, 24 began from random places, at a charge of 0. An earlier best structure at each such charge was also relaxed further in PBEsol, towards a tolerance of 0.2 meV. Where PBEsol left other forms near the best there, the lowest few were relaxed in r²SCAN+rVV10 too. That stage found no clearly lower state that is counted. Since the first supercell's size can decide between close structures, one more of them, at a charge of 0, was relaxed in r²SCAN+rVV10 in a larger one too. No clearly lower state came of that.", "Only its likeliest places and some random ones were calculated, so a lower one may have been missed.", "A guest that takes a host atom's site, and leaves that atom between the others, can count as this defect too, but the search often misses such forms. The values aren't compared with those of the two as separate defects, which may cost less.", "Only the nearest neighbours are listed, so longer bonds may be left out.", "Every value leaves out spin–orbit coupling, which in r²SCAN+rVV10 narrows the host's gap by 0.54 eV (95%).", "The host was relaxed with its symmetry kept. On a coarser k-mesh that both codes took, VASP's gap with the supercell's PAW files differs from our DFT code's in HSE06 by +0.020 eV (+2.7%), and in DD-RSH-CAM by +0.061 eV (+11.4%). The conduction-band bottom is set by our DFT code's gap, so depths below it from VASP's cells would change by as much against VASP's own.", "DD-RSH-CAM's share of exact exchange comes from the electronic permittivity in r²SCAN, and wasn't made self-consistent. Fitted to the screening in the random-phase approximation on r²SCAN's bands, its inverse range is 1.19 Å⁻¹.", "Spin–orbit coupling closes the host's gap in r²SCAN, or nearly does, and may invert its bands, so that gap's change may understate how far the edges move.", "The search can still miss a lower structure. In 91 settled defects of a random sample, twelve further random starting structures at each charge that they held lowered the least energy at some Fermi level by over 0.1 eV in 11, in r²SCAN's first supercell. The median of those falls was 0.4 eV (17% of the gap), and the largest 1.9 eV. Counting unstable charges too, 27 of 424 states fell by over 0.1 eV. This record's search had one more round than was tested there, and how often that still misses a structure wasn't measured.", "To scale any error here, 0.1 eV is 14% of this crystal's gap in HSE06. The tests and other runs of ours that the methods' notes cite mostly used earlier builds of the programs."], "on r²SCAN+rVV10": ["Aligned by the mean electrostatic potential, HSE06's valence-band top lies 0.12 eV below r²SCAN+rVV10's, and its conduction-band bottom 0.03 eV above r²SCAN+rVV10's, whose gap is 0.57 eV with the supercell's settings. Unless it is said below, a deep level stays put while those edges move, so its depth changes by that edge's shift.", "With r²SCAN+rVV10, VASP also relaxed the states that are stable or nearly so in a larger supercell, of 128 atoms whose images lie 17.4 Å apart, and corrected them likewise. That changed their energies by +0.04 eV at 0. In that cell they and the perfect crystal were last relaxed with four k-points in place of one, which by itself changed their energies by up to 0.03 eV. The results include those changes, while the structures are the first cell's. Any other charge takes the change of the nearest one that was repeated. Counting from the valence-band top, the first cell alone gave no level in the gap.", "The defect is neutral at every Fermi level, with no level in the gap.", "At a charge of 0, it has 4 Pb at 2.99 Å and 4 Se at 3.01 Å.", "The chemical potentials rest on energies at 0 K in r²SCAN+rVV10, by our DFT code, of the elements, the host and any competing phases, each relaxed within its symmetry and searched for lower magnetic states in small cells. Those phases were picked from lists of known and predicted crystals by earlier calculations and learned potentials' estimates, so one may have been missed. Unmeasured cells that seem to be only the host with a little of the guest weren't counted."], "on HSE06": ["Our DFT code then relaxed the perfect cell and one of the defect's structures in HSE06, on the same lattice but without dispersion forces. The perfect cell's atoms hardly moved. The valence-band top is the perfect cell's highest level, moved by HSE06's step from its k-point to the true top, and the gap of 0.7 eV is HSE06's by our DFT code.", "At each structure's end our DFT code searched for a lower electronic state, with the net spin free. The atoms were held in that search, so it can miss a state that is lower only once they have moved. For the states that count it found none more than 0.03 eV lower.", "With r²SCAN+rVV10, VASP also relaxed the states that are stable or nearly so in a larger supercell, of 128 atoms whose images lie 17.4 Å apart, and corrected them likewise. That changed their energies by +0.04 eV at 0. In that cell they and the perfect crystal were last relaxed with four k-points in place of one, which by itself changed their energies by up to 0.03 eV. HSE06 wasn't run in that cell, and its energies at those charges are given the same changes. Any other charge takes the change of the nearest one that was repeated.", "The defect is neutral at every Fermi level, with no level found in the gap. No positive state was found to be stable in the gap. No negative state was found to be stable in the gap.", "Counting from the valence-band top, the study from r²SCAN+rVV10's energies, in the same gap, has no level in the gap.", "At a charge of 0, it has 4 Pb at 3.01 Å and 4 Se at 3.02 Å.", "The defect's own relaxation in HSE06 gained 0.01 eV at 0."], "on DD-RSH-CAM": ["Our DFT code then relaxed the perfect cell and one of the defect's structures in DD-RSH-CAM, on the same lattice but without dispersion forces. The perfect cell's atoms hardly moved. The valence-band top is the perfect cell's highest level, moved by DD-RSH-CAM's step from its k-point to the true top, and the gap of 0.5 eV is DD-RSH-CAM's by our DFT code. DD-RSH-CAM's share of exact exchange falls from 100% at short range to 6% at long range, which is the inverse of the crystal's electronic permittivity, and is half way between at 0.4 Å.", "At each structure's end our DFT code searched for a lower electronic state, with the net spin free. The atoms were held in that search, so it can miss a state that is lower only once they have moved. For the states that count it found none more than 0.03 eV lower.", "With r²SCAN+rVV10, VASP also relaxed the states that are stable or nearly so in a larger supercell, of 128 atoms whose images lie 17.4 Å apart, and corrected them likewise. That changed their energies by +0.04 eV at 0. In that cell they and the perfect crystal were last relaxed with four k-points in place of one, which by itself changed their energies by up to 0.03 eV. DD-RSH-CAM wasn't run in that cell, and its energies at those charges are given the same changes. Any other charge takes the change of the nearest one that was repeated.", "The defect is neutral at every Fermi level, with no level found in the gap. No positive state was found to be stable in the gap. No negative state was found to be stable in the gap.", "Counting from the valence-band top, the study from r²SCAN+rVV10's energies, in HSE06's gap of 0.7 eV, has no level in the gap.", "At a charge of 0, it has 4 Pb at 3.00 Å and 4 Se at 3.01 Å.", "The defect's own relaxation in DD-RSH-CAM gained 0.00 eV at 0."]}, "run_times": ["HSE06 single point, with a search for lower states, in our DFT code (54 atoms): 607 s on 8 vCPUs (AMD EPYC).", "HSE06 relaxation, with a search for lower states, in our DFT code, 2 runs (54 to 55 atoms): 148 to 492 s each on 8 vCPUs (AMD EPYC, Intel Xeon).", "HSE06 band edges of the host in our DFT code (2 atoms): 20 s on 16 vCPUs (Intel Xeon).", "DD-RSH-CAM single point, with a search for lower states, in our DFT code (54 atoms): 365 s on 8 vCPUs (AMD EPYC).", "DD-RSH-CAM relaxation, with a search for lower states, in our DFT code, 2 runs (54 to 55 atoms): 186 to 951 s each on 8 vCPUs (AMD EPYC, Intel Xeon).", "DD-RSH-CAM band edges of the host in our DFT code (2 atoms): 16 s on 16 vCPUs (Intel Xeon).", "HSE06 single point of a reference in our DFT code (1 atoms): 5 s on 8 vCPUs (AMD EPYC).", "r²SCAN+rVV10 single point, with a search for lower states, in our DFT code, 2 runs (54 to 55 atoms): 60 to 127 s each on 8 vCPUs (AMD EPYC, Intel Xeon).", "r²SCAN+rVV10 single point of a reference in our DFT code (1 atoms): 8 s on 8 vCPUs (AMD EPYC)."]}